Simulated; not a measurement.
{"formula": "Bi4InSe7", "space_group": "P-3m1", "property": "phonon-limited electrical resistivity", "method": {"name": "An attempt at harmonic phonons and their coupling to the electrons by linear response in r²SCAN, without spin–orbit coupling, and then at the Boltzmann equation, whose result our own script scales to the converged plasma energy", "program": "dft", "known_error": "In our tests, several metals that have been made had an imaginary phonon in PBEsol, and of the 48 that didn't, three had one in r²SCAN."}, "notes": ["The second relaxation and the linear response have no dispersion forces."], "caution": "Some of these results are doubtful; see the notes after them.", "values": {"resistivity_300K_microohm_cm": null}, "structure": {"cell": {"a": 4.148, "c": 22.835}, "sites": [["Bi", "2d", "1/3", "2/3", 0.1587], ["Bi", "2d", "1/3", "2/3", 0.4155], ["In", "1a", 0, 0, 0], ["Se", "1b", 0, 0, 0.5], ["Se", "2c", 0, 0, 0.2257], ["Se", "2d", "1/3", "2/3", 0.6525], ["Se", "2d", "1/3", "2/3", 0.929]], "relaxed_in": "r²SCAN+rVV10", "starting_structure": "a calculated one from the Alexandria database"}, "ground_state": {"method": "r²SCAN+rVV10", "program": "dft", "energy_above_hull_meV_per_atom": 39, "magnetic_order": "none"}, "notes_on_the_results": {"notes": ["No value is given. In r²SCAN it has an imaginary harmonic phonon, of 7.1i meV at q = (0.5, 0, 0) in the reciprocal axes of the cell that is given. The crystal may distort, or be held by its atoms' own motion, or the functional may be wrong. In that phonon, Se has 87% of the atoms' mean square displacement and Bi 13%. That displacement is 80% in the plane of a and b and 20% along c. Of the mean square motion between Se and its nearest neighbours (Bi and In), 49% is along the bonds and the rest across them. There were 2 runs, in which the phonons' mesh, the k-points and the Fermi surface's mesh stood for supercells of the following widths. At 13, 38 and 100 Å, some phonons came out imaginary between the calculated wavevectors, and λ was 10.92. At 17, 33 and 100 Å, a calculated phonon was imaginary, at 7.1i meV. The last run that gave numbers is the one at 13, 38 and 100 Å.", "The run's numbers follow all the same. They may be far off.", "The DFT code relaxed the crystal again in r²SCAN, where its volume is 3.9% larger, its cell's proportions change by 2% and its atoms move by up to 0.13 Å. Linear response gave its harmonic phonons and their coupling to the electrons, on a mesh that stands for a supercell 13 Å wide. The electrons' smearing of 0.4 eV, with which the phonons were calculated, can hide a weak charge-density wave. For the sums over the Fermi surface, the phonons and their coupling were interpolated onto a much denser mesh.", "By the Boltzmann equation, phonons give a perfect crystal 1036 μΩ cm at 300 K, as the inverse of its mean conductivity. It is 693 in the plane of a and b, and 87461 along c.", "Carriers, in r²SCAN: a plasma energy of 1.65 eV, 0.73 states per eV per atom at the Fermi level, and a root mean square speed of 0.20 × 10⁶ m/s. The plasma energy is a root mean square over directions. It is 2.00 in the plane of a and b, and 0.352 along c. The density of states is averaged over much less than 0.1 eV, and a mean over that range differs from it.", "Scattering: λ = 10.92, and λ_tr = 11.41 with each collision counted by how much it turns the current. Half of λ_tr comes from phonons under 3.6 meV. Phonons this soft may be real, or too soft. In our test, r²SCAN gave Cd such phonons, and two to three times its measured resistivity. The lifetime, by Drude's formula, is 1.75 fs.", "In μΩ cm, the resistivity is 1207 λ_tr over the square of the plasma energy in eV, times 1.00 for how fully 300 K excites the phonons, and times 0.20 for the rest: the current favours the states that scatter least, and the bands change within kT of the Fermi level. With only the temperature and the phonons' excitation changed, as in Ziman's formula, it rises by 0.336% per K at 300 K, and falls to 253 μΩ cm at 77 K, where that formula errs high. Half of the resistivity at 77 K comes from phonons under 3.6 meV.", "The mean free path, weighted by the current, is 6.73 nm. A square wire 8 nm wide along a, the best of three directions at right angles, would have 1062 μΩ cm, if its walls scatter every electron diffusely. Wires in other directions may differ: in our two tests on cubic metals, they gave up to 7% more in NiAl, and about twice as much in ReO₃.", "By Drude's formula, the resistivity is scaled from the plasma energy on the Fermi surface's mesh to the converged one. The mean free path isn't scaled, and its change with the mesh isn't given. With an eighth of the points on the mesh for the Fermi surface, the resistivity comes out 7% higher, and changes by up to 7% along single directions, and the wire's differs by 4%. That is usually mostly the coarser mesh's own error, and no error bar. The density of states on the mesh for the Fermi surface is 6% above the converged one, so λ is probably about as much too high. The figure that is given for the states at the Fermi level is the converged one, and not the mesh's. These numbers are from the run at 13, 38 and 100 Å. The phonons were calculated directly at none of the wavevectors that would double the primitive cell, so an instability there could be missed. The usual correction of the interpolated phonons, from a finer mesh of k-points, couldn't be had, so they are interpolated plainly, which can put λ a fifth or more off.", "Its λ is over 1.3, and one so large is often overstated. In our test, three compounds with one got about two to four times the λ that measurements give. The resistivity rises with λ. The Fermi level lies on a narrow peak, where the density of states is 137% above its mean over about 0.2 eV either way. The smeared phonons don't feel that peak, and scattering would wash it out, so λ may be too high. Spin–orbit coupling is left out, which may matter with Bi."]}, "run_times": {"this_property": ["r²SCAN single point (12 atoms, 36 k-points): 8 s on 4 vCPUs (Intel Xeon).", "r²SCAN relaxation, 2 runs (12 atoms): 18 s (144 k-points, 6 steps) and 18 s (288 k-points, 4 steps) on 16 vCPUs (Intel Xeon).", "r²SCAN DFPT electron–phonon coupling with its ground state, Boltzmann resistivity and Eliashberg equations (12 atoms, 243 k-points, 9-point q-mesh, 4,608-point fine k- and q-mesh): 85 min on 60 vCPUs (Intel Xeon).", "r²SCAN DFPT electron–phonon coupling with its ground state, Boltzmann resistivity and Eliashberg equations, stopped early after an imaginary phonon (12 atoms, 128 k-points, 16-point q-mesh): 5.8 min on 60 vCPUs (Intel Xeon).", "Together these used 91 vCPU-hours."]}}